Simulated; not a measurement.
{"formula": "Tl3Sc3US8", "space_group": "R-3m", "property": "electric field gradients and quadrupole couplings", "method": {"name": "r²SCAN+rVV10", "program": "dft", "known_error": "In our tests on 74 crystals, none a known magnet or with a U, 83 quadrupole couplings lay typically 10% from the measured ones, but small ones can be far off, and in four salts with nearly degenerate d orbitals Fe's Mössbauer splittings were mostly 1.6 to 3 times too large."}, "notes": ["The gradients are for atoms at rest. Vzz is the tensor's principal value of largest size. A coupling is the size of eQVzz/h, for the isotope's tabulated quadrupole moment Q (Stone, IAEA, INDC(NDS)-0833, 2021). A site's number counts its element's sites in the structure's order.", "Spin–orbit coupling is left out, which can move the gradients at and beside Tl and U. In our tests it moved some heavy elements' by next to nothing, and Bi's in Bi₂Se₃ by over half.", "We haven't compared a gradient at Tl with measurement, so the known error doesn't cover it.", "The remaining notes are on the crystal's structure and ground state.", "A partly filled 5f shell has several states in r²SCAN, and a calculation can end in one that is up to 0.1 eV per atom above the lowest, with another gap and another ranking of the magnetic orders.", "The ground state's moments on uranium are the spins alone, without the orbital moments that spin–orbit coupling brings. The real moments on uranium, and their order, may be quite different, or they may vanish.", "r²SCAN puts the filled 5f levels of uranium too high and the empty ones too low, so the real gap may be much wider than r²SCAN's.", "With spin–orbit coupling a gap in r²SCAN+rVV10 is usually too narrow, so it needn't be nearer the real one than the gap without.", "r²SCAN+rVV10 can choose the wrong magnetic order, or give one to a crystal that really has none."], "caution": "The crystal's structure or ground state is in some doubt; see the notes after the results.", "values": {"sites": {"Tl": {"Vzz_1e21_V_per_m2": -8.47, "asymmetry": 0.07}, "Sc": {"Vzz_1e21_V_per_m2": 0.55, "asymmetry": 0.65, "isotope": "45Sc", "quadrupole_coupling_size_MHz": 2.92, "highest_NQR_line_MHz": 0.599}, "U": {"Vzz_1e21_V_per_m2": null}, "S1": {"Vzz_1e21_V_per_m2": 0.78, "asymmetry": 0.16, "isotope": "33S", "quadrupole_coupling_size_MHz": 1.3, "highest_NQR_line_MHz": 0.654}, "S2": {"Vzz_1e21_V_per_m2": -3.15, "asymmetry": 0.26, "isotope": "33S", "quadrupole_coupling_size_MHz": 5.29, "highest_NQR_line_MHz": 2.67}}}, "structure": {"cell": {"a": 7.622, "c": 22.328}, "sites": [["Tl", "9d", 0.5, 0, 0.5], ["Sc", "9e", 0.5, 0, 0], ["U", "3a", 0, 0, 0], ["S", "6c", 0, 0, 0.2705], ["S", "18h", 0.1609, 0.8391, 0.6022]], "relaxed_in": "r²SCAN+rVV10", "starting_structure": "a calculated one from the Alexandria database"}, "ground_state": {"method": "r²SCAN+rVV10", "program": "dft", "energy_above_hull_meV_per_atom": 28, "magnetic_order": "antiferromagnetic"}, "notes_on_the_results": {"notes": ["In 10²¹ V/m², Vzz comes out as +9.67 (asymmetry 0.06) at U. That isn't given as a value, since the f shell may be partly filled, and this calculation can't be relied on for which of its orbitals are filled.", "The gradients are those of the magnetic state, whose order, uneven filling of the orbitals or slight distortion can give a site a gradient or an asymmetry that the structure's symmetry forbids. Where it makes a site's atoms differ, the largest is given. Vzz runs from +0.47 to +0.55 at Sc and from −8.47 to −8.19 at Tl. An NQR line leaves out the hyperfine field of that order, which would split it.", "The remaining notes are on the crystal's structure and ground state.", "A distortion to a lower symmetry strains the crystal by up to 0.3%, which is averaged out in the structure that is given.", "The ground state's band edges weren't searched for again with spin–orbit coupling, so its gap with that may be too wide."]}, "run_times": {"this_property": ["r²SCAN+rVV10 single point with electric field gradients (30 atoms, 75 k-points, spin-polarised): 15 min on 16 vCPUs (Intel Xeon)."]}}